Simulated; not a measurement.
{"formula": "La4C2Br5", "space_group": "Immm", "property": "relaxed structure and formation energy", "method": {"name": "r²SCAN+rVV10", "program": "dft", "known_error": "On compounds with a large volume per atom in our tests, it missed measured formation enthalpies by 0.06 eV per atom and volumes by 1.7% on average. Its competing phases and elements may have used any of our builds. Put on one zero, their energies agreed within 0.13 meV per atom in nine of ten, but about one magnetic run in fifty ended in another state."}, "notes": ["A learned potential took the relaxation's first steps, and DFT finished it. No distortion of lower symmetry was looked for, except any that an order of spins or orbitals brings, so the crystal may be unstable against one.", "The hull is built from a list of measured and predicted phases of these elements, in the same method. Most of those were relaxed by a learned potential and then loosely by DFT, which in a few left the potential's cell as it was.", "The states at the Fermi level are averaged over about 0.1 eV.", "A label such as La1 counts that element's sites, in the structure's order.", "The formation energy is relative to double hcp La, graphite and solid Br₂."], "structure": {"cell": {"a": 3.989, "b": 8.294, "c": 18.1}, "sites": [["La", "4g", 0, 0.2949, 0], ["La", "4i", 0, 0, 0.3329], ["C", "4i", 0, 0, 0.4607], ["Br", "2b", 0, 0.5, 0.5], ["Br", "8l", 0, 0.2184, 0.1661]], "relaxed_in": "r²SCAN+rVV10", "before_relaxation": {"source": "a calculated one from the Materials Project", "space_group": "Immm", "cell": {"a": 4.029, "b": 8.325, "c": 18.337}, "sites": [["La", "4g", 0, 0.2953, 0], ["La", "4i", 0, 0, 0.3356], ["C", "4i", 0, 0, 0.4613], ["Br", "2b", 0, 0.5, 0.5], ["Br", "8l", 0, 0.2218, 0.1656]]}}, "values": {"formation_energy_eV_per_atom": -1.699, "energy_above_hull_meV_per_atom": 0, "cohesive_energy_eV_per_atom": 5.31, "band_gap_eV": 0.0, "states_at_fermi_level_per_eV_per_atom": 0.18, "unenhanced_sommerfeld_coefficient_mJ_per_K2_per_mol_of_atoms": 0.42, "density_g_per_cm3": 5.43, "volume_Å3_per_atom": 27.22, "magnetic_order": "none", "dimensions_of_bonding": 3, "is_polar": false, "nearest_neighbours_Å": {"C–C": 1.42, "La–C": 2.31, "La–Br": 3.07}, "neighbours": {"La1": "4 C at 2.72 Å, 4 Br (2 at 3.07 and 2 at 3.16 Å) and 1 La at 3.40 Å", "La2": "1 C at 2.31 Å, 6 Br (4 at 3.07 and 2 at 3.52 Å) and 6 La (2 at 3.99 and 4 at 4.00 Å)", "C": "1 C at 1.42 Å and 5 La (1 at 2.31 and 4 at 2.72 Å)", "Br1": "4 La at 3.16 Å", "Br2": "4 La (3 at 3.07 and 1 at 3.52 Å)"}, "lowest_mixture_of_other_formulas": [{"formula": "La7C3Br10", "space_group": "P-1", "share_of_atoms": 0.606, "formation_energy_eV_per_atom": -1.785, "structure_is_by_analogy": true}, {"formula": "La3C2Br3", "space_group": "C222_1", "share_of_atoms": 0.323, "formation_energy_eV_per_atom": -1.509, "structure_is_from": "the Materials Project"}, {"formula": "La3CBr3", "space_group": "I4_132", "share_of_atoms": 0.071, "formation_energy_eV_per_atom": -1.56, "structure_is_by_analogy": true}], "energy_above_that_mixture_meV_per_atom": -20}, "notes_on_the_results": {"notes": ["Through its 4 C and 4 Br, La1 shares faces with 3 La, edges with 7 La, and corners with 4 La. Through its 1 C and 6 Br, La2 shares edges with 10 La, and corners with 2 La.", "The strongest bonds, judged by their lengths, form a three-dimensional network, which would be layers without the La–Br bonds of 3.52 Å or more.", "An estimate puts this formula's other structure higher. It rests on a stored DFT result in the DFT code's r²SCAN, shifted by a fit to the scale of the DFT code's r²SCAN+rVV10. Only the shift depends on a structure that a learned potential relaxed. The nearest is in space group C2/m, and is estimated to lie about 5 meV per atom higher.", "The relaxed crystal is itself among the listed phases, one from the Materials Project, and the Materials Project or the COD lists a sample in its space group.", "No lower state came from starting with parallel spins."]}, "run_times": {"relaxation_and_ground_state": ["r²SCAN+rVV10 single point, 4 runs (11 atoms): from 7 s (64 k-points, light settings) to 19 s (64 k-points, spin-polarised, light settings) on 4 vCPUs (AMD EPYC), summing to 53 s.", "r²SCAN+rVV10 single point (11 atoms, 320 k-points): 12 s on 16 vCPUs (AMD EPYC).", "r²SCAN+rVV10 relaxation (11 atoms, 135 k-points, 5 steps): 11 s on 16 vCPUs (AMD EPYC).", "r²SCAN+rVV10 single point with band energies (11 atoms, 160 k-points, bands at 158 k-points): 14 s on 16 vCPUs (AMD EPYC).", "Together these used 13 vCPU-minutes."]}}